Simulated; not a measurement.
{"subject": "a clean grain boundary", "material": "Rh (fcc)", "boundary": "Σ35 (513)[11-2] symmetric tilt boundary", "method": "Plane-wave PAW DFT in our DFT code, at 0 K, without vibrations or spin–orbit coupling. The cell is a periodic bicrystal of 38 atoms, with two equivalent boundaries about 13 Å apart. r²SCAN relaxed its atoms (to 0.01 eV/Å, from a shaken start in place of the program's test for saddles) and its third vector, with the other two held at r²SCAN's bulk lattice. The boundary's energy is the bicrystal's excess over the perfect crystal, on the same k-points in the plane. The work of separation is the energy to part one boundary into two faces in the same repeat, so it has no plastic work and no larger reconstruction. The faces are as the cut leaves them, and may keep part of the boundary. r²SCAN relaxed the faces on a coarser mesh, and their energy is on the bicrystal's. The values in PBEsol and RPBE are single points on r²SCAN's structures, scaled evenly to each method's own bulk volume. The bicrystal's mesh has 154 k-points, a Gaussian smearing of 0.15 eV is extrapolated to none, and the smooth cutoff's middle is 450 eV in r²SCAN, 450 eV in PBEsol and 450 eV in RPBE. The search for lower electronic states was on for these energies.", "search": "Potentials only proposed the structures. 1,434 trials, many with annealing, varied the grains' slide and the boundary's number of atoms, in repeats of up to 3 coincidence cells. Most ran on the learned potential NEP89, and the learned potential PET-MAD ranked the best. The first two searches, which were independent, ended on the same energy. r²SCAN relaxed 3 candidates, and this is the lowest that ended soundly, or the simplest within 0.003 J/m² plus 0.7% of it. The cut is the weakest that the potential found among 23 flat and wavy ones.", "lab_check": "This sort missed its lab check, of clean boundaries in metals. The median of three of our higher-energy boundaries stood for a polycrystal. The energies were measured hot, and ours are at 0 K. Works of separation are unchecked.", "our_tests": "These are of samples from all our crystals. Of 62 boundaries searched again, about three times as long and from other seeds, 4 fell by 3 to 5% in energy and no other by over 1%. In 30, grains 1.7 times as thick changed the energy by 1.3% on average (at most 6.5%), and the excess volume by 0.03 Å (10% of its mean). Relaxing 13 again, with no symmetry and the program's own tolerances and test for saddles, left 12 within 0.5%, while one grain of the other transformed. On six, VASP's r²SCAN was within 3% of our DFT code's in the work of separation, and in the energy within 4%, or 0.003 J/m² for a twin of 0.02.", "geometry": {"relation": "The upper grain is the lower one turned by 180° about the boundary's normal.", "disorientation_deg": 34.0, "lower_grain's_directions": {"x": "[11-2]", "y": "[-5 13 4]"}, "r²SCAN_lattice_constants_A": [3.801, 3.801, 3.801], "in_series": ["symmetric tilt about [11-2], at 122.9° (the tilt angle, which is 0° on (1-10))"]}, "boundary_energy_J_m2": {"r²SCAN": 1.358, "PBEsol": 1.496, "RPBE": 1.213}, "work_of_separation_J_m2": {"r²SCAN": 4.12, "PBEsol": 4.48, "RPBE": 3.26}, "agreement": "The methods agree on the sign of the boundary's energy, and span 21% of r²SCAN's value. The methods agree on the sign of the work of separation, and span 30% of r²SCAN's value.", "r²SCAN_form": {"about": "A bond joins atoms within 3.24 Å. An atom is disturbed if its nearest shells, of twelve or more atoms, lie, as a root mean square, over a tenth of the shortest bond from their places in either grain. A hole's radius is the distance from its middle to the nearest nucleus. Counts are for one boundary.", "excess_volume_A3_per_A2": 0.31, "repeat_in_coincidence_cells": 1, "repeat's_area_A2": 21.4, "the_boundary's_plane_is": "a glide plane", "disturbed_atoms_per_nm2": 37.4, "net_bonds_missing_per_nm2": 23.4, "bonds_cut_in_separation_per_nm2": 37.4, "shortest_distances_A": {"bicrystal": {"Rh–Rh": 2.5}, "bulk": {"Rh–Rh": 2.69}}, "roomiest_hole's_radius_A": {"bicrystal": 2.01, "bulk": 1.9}}, "r²SCAN_sites": {"about": "The 4 most disturbed of the boundary's unlike sites, and then the bulk's.", "columns": ["element", "height_over_the_boundary_A", "in_each_repeat", "bonds", "shortest_bond_A", "mean_bond_A", "voronoi_volume_A3", "bader_charge_e"], "rows": [["Rh", 0.62, 2, 10, 2.5, 2.63, 14.0, -0.03], ["Rh", 0.96, 2, 11, 2.63, 2.79, 16.0, 0.01], ["Rh", 1.85, 2, 11, 2.5, 2.66, 13.9, -0.02], ["Rh", 2.37, 2, 11, 2.57, 2.69, 14.5, 0.02], ["Rh", "bulk", null, 12, 2.69, 2.69, 13.7, 0.0]]}, "r²SCAN_structure": {"about": "The relaxed bicrystal, in Cartesian Å. One boundary lies at z = 12.52, and the other at about 0.", "cell": [[4.655, 0.0, 0.0], [-0.776, 4.59, 0.0], [0.0, 0.0, 25.037]], "atoms": ["Rh 1.39 2.58 0.62", "Rh 3.71 1.38 0.96", "Rh 1.33 0.23 1.85", "Rh 2.95 3.64 2.37", "Rh 0.57 2.46 3.07", "Rh 2.91 1.28 3.67", "Rh 0.58 0.10 4.36", "Rh 2.13 3.51 4.98", "Rh -0.20 2.33 5.61", "Rh 2.13 1.15 6.26", "Rh 3.69 4.56 6.91", "Rh 1.36 3.38 7.54", "Rh 3.69 2.19 8.16", "Rh 1.36 1.02 8.85", "Rh 2.93 4.43 9.45", "Rh 0.55 3.24 10.15", "Rh 2.94 2.06 10.67", "Rh 0.56 0.91 11.56", "Rh 2.10 4.30 11.90", "Rh 2.49 2.01 13.13", "Rh 0.17 3.21 13.48", "Rh 2.55 4.35 14.37", "Rh 0.93 0.95 14.88", "Rh 3.31 2.13 15.59", "Rh 0.97 3.31 16.18", "Rh 3.30 4.49 16.87", "Rh 1.75 1.08 17.50", "Rh 4.08 2.26 18.13", "Rh 1.75 3.44 18.78", "Rh 0.19 0.03 19.43", "Rh 2.52 1.21 20.06", "Rh 0.19 2.40 20.68", "Rh 2.52 3.57 21.37", "Rh 0.95 0.16 21.96", "Rh 3.33 1.35 22.67", "Rh 0.94 2.53 23.19", "Rh 3.32 3.67 24.08", "Rh 1.78 0.28 24.42"]}, "notes_on_the_results": {"doubts": ["In r²SCAN the cleaved cell is spin-polarised."]}, "run_times": ["search for the boundary's low forms, on the learned potential NEP89 (in LAMMPS) and the learned potential PET-MAD, 2 runs: 338 to 394 s each on 16 vCPUs (AMD EPYC).", "r²SCAN relaxation of the bulk, in our DFT code (1 atoms): 15 s on 16 vCPUs (AMD EPYC).", "r²SCAN relaxation of one form of the boundary, with single points of it and of the perfect crystal, in our DFT code, 3 runs (36 to 38 atoms): 81 to 108 s each on 16 vCPUs (AMD EPYC).", "r²SCAN single points of the bicrystal and the perfect crystal, in our DFT code (38 atoms): 197 s on 16 vCPUs (AMD EPYC).", "search for the weakest cut, on the learned potential PET-MAD (38 atoms): 58 s on 16 vCPUs (AMD EPYC).", "r²SCAN relaxation and single point of the cleaved cell, in our DFT code (38 atoms): 745 s on 16 vCPUs (AMD EPYC).", "PBEsol relaxation of the bulk, in our DFT code (1 atoms): 12 s on 16 vCPUs (AMD EPYC).", "PBEsol single points of the bicrystal and the perfect crystal, in our DFT code (38 atoms): 108 s on 16 vCPUs (AMD EPYC).", "PBEsol single point of the cleaved cell, in our DFT code (38 atoms): 180 s on 16 vCPUs (AMD EPYC).", "RPBE relaxation of the bulk, in our DFT code (1 atoms): 13 s on 16 vCPUs (AMD EPYC).", "RPBE single points of the bicrystal and the perfect crystal, in our DFT code (38 atoms): 108 s on 16 vCPUs (AMD EPYC).", "RPBE single point of the cleaved cell, in our DFT code (38 atoms): 250 s on 16 vCPUs (AMD EPYC)."]}